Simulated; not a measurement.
{"formula": "Ti2PdPtAl2", "space_group": "P-6m2", "property": "Bader charges", "method": {"name": "r²SCAN, with Bader's analysis of the density", "program": "our DFT code", "known_error": "In our tests on over 100 crystals, our DFT code's and VASP's mean charges of an element differed by 0.01 e in the median, and by about 0.3 e at most, in perchlorates, where our DFT code's match a calculation with all the electrons."}, "notes": ["Sites are numbered by element in the order of the structure's list, and are given only where an element's atoms differ by 0.05 e or more.", "A Bader charge is not an oxidation state: in a salt it's usually smaller, and in an alloy it also counts how the atoms share the space.", "Our own script averages the atoms' charges, and gives any maximum of the density on a bond between two like atoms of a non-metal or metalloid to those atoms.", "Electrons between the atoms, as in an electride, count as an atom's unless the density has a maximum there.", "The values leave out spin–orbit coupling.", "The remaining notes are on the crystal's structure and ground state.", "r²SCAN can give a metal moments that are too large, or that the real one lacks, and can choose the wrong order."], "structure": {"cell": {"a": 4.41, "c": 5.462}, "sites": [["Ti", "2g", 0, 0, 0.2553], ["Pd", "1c", "1/3", "2/3", 0], ["Pt", "1f", "2/3", "1/3", 0.5], ["Al", "1d", "1/3", "2/3", 0.5], ["Al", "1e", "2/3", "1/3", 0]], "relaxed_in": "r²SCAN", "starting_structure": "a calculated one from the Open Quantum Materials Database"}, "values": {"mean_charges_e": {"Ti": 1.27, "Pd": -2.37, "Pt": -3.17, "Al": 1.5}, "charges_of_unlike_sites_e": {"Al1": 1.64, "Al2": 1.37}, "mean_basin_volumes_Å3": {"Ti": 10.8, "Pd": 25.2, "Pt": 29.1, "Al": 8.0}}, "ground_state": {"method": "r²SCAN", "program": "our DFT code", "energy_above_hull_meV_per_atom": 5, "magnetic_order": "antiferromagnetic"}, "run_times": {"this_property": ["Our DFT code, r²SCAN single point with Bader charges (12 atoms, 864 k-points, spin-polarised): 26 s on 16 vCPUs (AMD EPYC)."]}}